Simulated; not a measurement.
{"formula": "ZrCuSiP", "space_group": "P4/nmm", "property": "Seebeck coefficient against doping and temperature", "of": {"carriers": "holes"}, "method": {"name": "Boltzmann equation at a constant relaxation time, on r²SCAN's bands with spin–orbit coupling", "program": "The DFT code and BoltzTraP2 26.3.1", "known_error": "In our tests on six undoped semimetals at 300 K, it had the wrong sign in four, and missed the measured coefficients by 9 to 177 μV/K. In later tests with the DFT code on ScAs and WSi₂, whose bands overlap by over 1 eV, it had the right signs, and missed their small coefficients by up to 7 μV/K. Our only test on a doped crystal whose bands overlap by over 0.1 eV in r²SCAN was Cu₃SbSe₄, which is really a semiconductor, and there it missed measured coefficients by up to 340 μV/K. Our checks add no k-points between the lines that a note describes, so a value can occasionally be off by several times what they show, above all where many bands cross near an edge, as in a supercell."}, "notes": ["Each mass is that of one parabolic band with as many holes and the same conductivity or Seebeck coefficient. Those are of the holes alone, and count the undoped crystal's own among them.", "The values without an axis are for grains of all orientations side by side.", "While one sign of carrier conducts, the coefficient depends on how the relaxation time changes with energy, and not on its length. The second set of values has scattering in proportion to the density of states, which in doped crystals missed measurements by more, nearly always falling short, and sometimes had the wrong sign. Among undoped semimetals it had the measured sign in CoSi, NbP, NbAs, TaAs and ScAs, but on r²SCAN's bands not in Fe₂VAl.", "Doping only moves the Fermi level in the static crystal's bands, which is crude at 10²¹ per cm³. Phonon drag and polarons are left out, and whether the crystal can be so doped or so heated isn't calculated."], "caution": "Some of these results are doubtful; see the notes after them.", "structure": {"origin_choice": 2, "cell": {"a": 3.578, "c": 9.511}, "sites": [["Zr", "2c", 0.25, 0.25, 0.2713], ["Cu", "2a", 0.75, 0.25, 0], ["Si", "2b", 0.75, 0.25, 0.5], ["P", "2c", 0.25, 0.25, 0.831]], "relaxed_in": "r²SCAN", "starting_structure": "a calculated one from the Materials Project"}, "values": {"net_doping_per_cm3": [1e+18, 1e+19, 1e+20, 1e+21], "seebeck_coefficient_microvolt_per_K": {"300 K": [-7, -7, -7, -13], "600 K": [-13, -13, -13, -14], "900 K": [-16, -16, -16, -9]}, "seebeck_coefficient_with_scattering_by_density_of_states_microvolt_per_K": {"300 K": [3, 3, 3, -5], "600 K": [5, 5, 4, -5], "900 K": [5, 5, 4, -5]}, "seebeck_coefficient_by_axis_microvolt_per_K": {"a": {"300 K": [-7, -7, -8, -16], "600 K": [-15, -15, -15, -18], "900 K": [-18, -18, -18, -13]}, "c": {"300 K": [-3, -3, -3, 0], "600 K": [-4, -4, -4, 3], "900 K": [-4, -4, -3, 7]}}, "conductivity_over_relaxation_time_1e18_per_ohm_m_s": {"300 K": [220, 220, 220, 190], "600 K": [210, 210, 210, 190], "900 K": [210, 210, 210, 190]}, "conductivity_over_relaxation_time_by_axis_1e18_per_ohm_m_s": {"a": {"300 K": [280, 280, 270, 230], "600 K": [270, 270, 270, 230], "900 K": [270, 270, 260, 240]}, "c": {"300 K": [99, 99, 99, 96], "600 K": [100, 100, 99, 98], "900 K": [100, 100, 100, 100]}}, "undoped_seebeck_coefficient_microvolt_per_K": {"300 K": -7, "600 K": -13, "900 K": -16}, "undoped_seebeck_coefficient_with_scattering_by_density_of_states_microvolt_per_K": {"300 K": 3, "600 K": 5, "900 K": 5}, "undoped_seebeck_coefficient_by_axis_microvolt_per_K": {"a": {"300 K": -7, "600 K": -15, "900 K": -18}, "c": {"300 K": -3, "600 K": -4, "900 K": -4}}, "undoped_conductivity_over_relaxation_time_1e18_per_ohm_m_s": {"300 K": 220, "600 K": 210, "900 K": 210}, "undoped_conductivity_over_relaxation_time_by_axis_1e18_per_ohm_m_s": {"a": {"300 K": 280, "600 K": 270, "900 K": 270}, "c": {"300 K": 99, "600 K": 100, "900 K": 100}}, "undoped_carriers_of_each_sign_per_cm3": {"300 K": 6.7e+20, "600 K": 7.2e+20, "900 K": 8.1e+20}, "fermi_level_below_the_valence_band_top_eV": {"300 K": [0.4, 0.4, 0.41, 0.52], "600 K": [0.4, 0.4, 0.41, 0.52], "900 K": [0.41, 0.41, 0.42, 0.52]}, "conductivity_mass_in_electron_masses": {"300 K": [0.2, 0.2, 0.21, 0.28], "600 K": [0.22, 0.22, 0.22, 0.29], "900 K": [0.24, 0.24, 0.25, 0.3]}, "seebeck_mass_in_electron_masses": {"300 K": [0.47, 0.47, 0.47, 0.48], "600 K": [0.53, 0.53, 0.53, 0.62], "900 K": [0.6, 0.6, 0.61, 0.72]}, "overlap_of_these_bands_eV": 0.69}, "ground_state": {"method": "r²SCAN", "program": "dft", "energy_above_hull_meV_per_atom": 18, "magnetic_order": "none"}, "notes_on_the_results": {"notes": ["The undoped crystal's own electrons and holes change the coefficient by 10 μV/K or more up to 10²¹ per cm³ at 300 K, up to 10²¹ at 600 K and up to 10²¹ at 900 K, and the second set's often at heavier doping and lower temperature too. Those values, of which some even have their sign reversed, hang on the overlap, and on giving electrons and holes the same relaxation time. r²SCAN can close a real gap. HSE06 gives these bands no gap.", "The bands have an overlap of 0.69 eV, against an overlap of 0.72 eV without spin–orbit coupling. A narrow gap or an overlap can change much with the method, and these results with it.", "Within 0.3 eV of their top, the valence bands have maxima at a point near k = (0.17, 0.14, 0.5) (4 valleys). Here k is in the reciprocal axes of the conventional cell. Valleys with a barrier of under 15 meV between them count as one. Where two bands cross, the interpolation can make the crossing look like a valley.", "The sums count the calculated bands' states within 1.2 eV of the band edges, with BoltzTraP2's limit on the Fermi function's argument (fd._FD_XMAX) set to 60. For the second set, our script finds the mean squared velocity at each energy in bins of 0.005 meV, on up to eight randomly shifted k-meshes.", "BoltzTraP2 interpolated the bands from 2,679 k-points that symmetry leaves distinct, and misses further points in and around the overlap by about 2 meV. The crystal's lattice planes lie up to 9.5 Å apart, so each k-point near a band edge was put on a line of 16 across the zone, at right angles to those planes. As a check, the sums were repeated with lines of half as many, and with a Fourier series that is smoother from one line to the next, and on a coarser mesh of the interpolated bands, each time with other random shifts. That changes the given tables of Seebeck coefficients and conductivities by 1% or less, with a coefficient's size taken as at least 86 μV/K and at most 500.", "If the real crystal has a gap, even HSE06 may leave it too narrow or closed, since the structure was relaxed without one, which can move the bonds that set it.", "The undoped values hang on the overlap, and the coefficient above all on the assumption that electrons and holes have the same relaxation time. At 300, 600 and 900 K the two sets disagree even in its sign, so the bands alone don't settle it.", "No doping that was calculated gives the coefficient the carriers' own sign, so they have no power factor."]}, "run_times": {"this_property": ["r²SCAN+SOC single point with band energies, 4 runs (8 atoms, 384 k-points): from 12 s (bands at 45 k-points) to 36 s (bands at 208 k-points) on 16 vCPUs (AMD EPYC), summing to 1.7 min.", "r²SCAN+SOC single point with band energies, 8 runs (8 atoms, 384 k-points): from 2.7 min to 3.3 min (both of those: bands at 245 k-points) on 4 vCPUs (Intel Xeon), summing to 23 min.", "BoltzTraP2, band interpolation and Boltzmann transport, 4 runs (8 atoms, 7 bands): from 81 s to 2.2 min (both of those: 2,679 irreducible k-points) on 4 vCPUs (AMD EPYC), summing to 7.0 min.", "BoltzTraP2, band interpolation and search for valleys (8 atoms, 7 bands, 720 irreducible k-points): 21 s on 4 vCPUs (Intel Xeon).", "Together these used 2.5 vCPU-hours."]}}